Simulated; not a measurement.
{"formula": "AgCoCl4", "space_group": "P2/c", "property": "effective masses", "method": {"name": "r²SCAN+U+rVV10 without spin–orbit coupling or phonons, as the bare bands' conductivity masses, averaged over each edge's carriers at 300 K", "program": "The DFT code and BoltzTraP2 26.3.1", "known_error": "We have no test on magnets, whose masses depend strongly on the functional and the U."}, "notes": ["The layers lie in the bc plane.", "A carrier's mass is the harmonic mean over directions.", "The distance to the next band is the least at one k-point, among the states within 0.1 eV of the edge.", "The moments are held in their order, which a real crystal may have lost at 300 K. Another order, even of nearly the same energy, can halve or double a heavy mass.", "These masses can depend strongly on the U, and with the same U two codes differed by a quarter in one of our tests. Real carriers in such a crystal may hop as small polarons, which are left out.", "The remaining notes are on the crystal's structure and ground state.", "r²SCAN+U+rVV10 can choose the wrong magnetic order, or give one to a crystal that really has none.", "With a U, an order of the d orbitals can distort a crystal far more than it really does."], "caution": "Some of these results are doubtful; see the notes after them.", "values": {"electron_mass_mₑ": 2.8, "electron_masses_by_direction_mₑ": {"normal to the ab plane": 1.4, "along a": 4.9, "along b": 6.1}, "electron_mass_within_layers_mₑ": 2.4, "electron_density_of_states_mass_mₑ": 2.9, "effective_density_of_conduction_states_at_300_K_per_cm3": 1.3e+20, "distance_to_the_next_conduction_band_of_its_spin_eV": 0.12, "hole_mass_mₑ": 2.1, "hole_masses_by_direction_mₑ": {"at 3° from c": 1.1, "along b": 2.5, "at 3° from the normal to the bc plane": 5.9}, "hole_mass_within_layers_mₑ": 1.6, "hole_density_of_states_mass_mₑ": 3.5, "effective_density_of_valence_states_at_300_K_per_cm3": 1.7e+20, "distance_to_the_next_valence_band_of_its_spin_eV": 0.09}, "structure": {"cell": {"a": 6.033, "b": 3.672, "c": 12.725, "beta": 108.53}, "sites": [["Ag", "2a", 0, 0, 0], ["Co", "2e", 0, 0.4333, 0.25], ["Cl", "4g", 0.2296, 0.069, 0.8674], ["Cl", "4g", 0.252, 0.4142, 0.1367]], "relaxed_in": "r²SCAN+U+rVV10 (U = 2.3 eV on Co)", "starting_structure": "a calculated one from the Alexandria database"}, "ground_state": {"method": "r²SCAN+U+rVV10", "program": "dft", "energy_above_hull_meV_per_atom": 16, "magnetic_order": "antiferromagnetic"}, "notes_on_the_results": {"notes": ["The gap of these bands, 0.35 eV, is well under HSE06's, 1.29, but HSE06 can overstate the gaps of such compounds, so either may be the nearer.", "The real crystal may be a metal, without these band edges.", "The magnetic cell is twice as large as the crystal's primitive cell. That folds the bands, so the next band can be the same one, brought from another wavevector.", "The remaining notes are on the crystal's structure and ground state.", "The crystal's relaxation began in space group P-42c with 12 atoms in the primitive cell, and didn't keep that symmetry.", "The crystal has moments on Ag, which has no U, and in our tests on such compounds the gap in r²SCAN+U+rVV10 was typically a third of HSE06's."]}, "run_times": {"this_property": ["r²SCAN+U+rVV10 single point with band energies, 8 runs (24 atoms, 72 k-points, spin-polarised): from 46 s (bands at 160 k-points) to 2.8 min (bands at 249 k-points) on 16 vCPUs, summing to 12 min.", "BoltzTraP2, band interpolation and Boltzmann transport (24 atoms, 12 bands, 581 irreducible k-points): 24 s on 4 vCPUs (AMD EPYC).", "Together these used 3.1 vCPU-hours."]}}